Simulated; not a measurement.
{"series": "Knocking atoms off bare Al(111), then modified (added O: 4 in the cell, or 4.8 per nm²), along the normal", "what_changes": "the kicked atoms", "about": "These values are gathered from the members' own records, and the series may have further members that aren't given here. A pair of members is compared in the methods that have both. The methods disagree on it if two put it in opposite orders, each by more than any stated margin, and it's otherwise too close to tell if one is within that margin. Signs are counted likewise. A percentage is null where the mean size is within the margin. Agreement between methods doesn't show that they're right.", "quantities": [{"quantity": "the least kick that takes it off, in eV", "methods_and_checks": ["Molecular dynamics in r²SCAN in VASP, on few k-points, with each threshold found to within 3%. Where surfaces are compared, each has one site, chosen for its few bonds to the host, and beside a foreign atom if any is. It needn't be the easiest site. A group's atoms all get the same velocity, and the threshold for a recoil of just one of them could be quite different. A sample was searched again in other functionals. Three thresholds in r²SCAN were checked against electron-beam damage. A threshold's largest part is the energy to free an atom, which was checked by 24 elements' cohesive energies, without zero-point or spin–orbit terms. In r²SCAN those are a mean of 0.36 eV (6%) off, and the differences between elements 0.51 eV (25%), of which 94% have the right sign. The three thresholds meet the marks that were set beforehand, but those differences miss theirs, of 20%, so a comparison between elemental solids is rough."], "members": [{"member": "Al from atom 51, with 10 bonds to Al and O", "r²SCAN": 6.58}, {"member": "O from atom 60, with 3 bonds to Al", "note": "Its own record lists doubts.", "r²SCAN": 9.59}]}, {"quantity": "the frozen removal energy, in eV", "methods_and_checks": ["In VASP, on few k-points. The energy to take the kicked atoms far away with every atom frozen, theirs and the slab's, as single points on the r²SCAN structure. The slab and the free atoms are each neutral, and each the lowest that a few starting spins led to. The other methods start from r²SCAN's electronic states, and only rVV10 has long-range dispersion. Nothing relaxes, so it's more than a desorption energy. It can't be measured."], "members": [{"member": "Al from atom 51, with 10 bonds to Al and O", "r²SCAN": 6.22, "r²SCAN+rVV10": 6.4, "PBEsol": 6.24, "RPBE": 5.17}, {"member": "O from atom 60, with 3 bonds to Al", "note": "Its own record lists doubts.", "r²SCAN": 7.83, "r²SCAN+rVV10": 7.91, "PBEsol": 8.15, "RPBE": 7.21}], "agreement": {"margin": 0.1, "all methods": {"on_each_member's_sign": {"agree": 2, "disagree": 0}, "on_each_pair's_order": {"agree": 1, "disagree": 0}}, "r²SCAN+rVV10 against r²SCAN": {"on_each_member's_sign": {"agree": 2, "disagree": 0}, "on_each_pair's_order": {"agree": 1, "disagree": 0}, "mean_difference": 0.13, "mean_absolute_difference_as_percent_of_the_mean_size": 1.9, "mean_absolute_difference_in_changes_between_members_as_percent_of_their_mean_size": 6.2}, "PBEsol against r²SCAN": {"on_each_member's_sign": {"agree": 2, "disagree": 0}, "on_each_pair's_order": {"agree": 1, "disagree": 0}, "mean_difference": 0.17, "mean_absolute_difference_as_percent_of_the_mean_size": 2.4, "mean_absolute_difference_in_changes_between_members_as_percent_of_their_mean_size": 18.6}, "RPBE against r²SCAN": {"on_each_member's_sign": {"agree": 2, "disagree": 0}, "on_each_pair's_order": {"agree": 1, "disagree": 0}, "mean_difference": -0.835, "mean_absolute_difference_as_percent_of_the_mean_size": 11.9, "mean_absolute_difference_in_changes_between_members_as_percent_of_their_mean_size": 26.7}}}]}